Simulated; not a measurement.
{"formula": "ScMoB2", "space_group": "Amm2", "property": "electric field gradients and quadrupole couplings", "method": {"name": "r²SCAN", "program": "dft", "known_error": "In our tests on 74 crystals, 83 quadrupole couplings of various elements lay typically 10% from the measured ones, and within 25% four times in five, though small ones can be far off."}, "notes": ["The gradients are for atoms at rest. Vzz is the tensor's principal value of largest size. A coupling is the size of eQVzz/h, for the isotope's tabulated quadrupole moment Q (Stone, IAEA, INDC(NDS)-0833, 2021). A site's number counts its element's sites in the structure's order."], "caution": "Some of these results are doubtful; see the notes after them.", "structure": {"cell": {"a": 3.107, "b": 3.258, "c": 9.015}, "sites": [["Sc", "2a", 0, 0, 0], ["Mo", "2b", 0.5, 0, 0.2892], ["B", "2a", 0, 0, 0.7134], ["B", "2b", 0.5, 0, 0.6089]], "relaxed_in": "r²SCAN", "starting_structure": "a calculated one, made by putting other elements into a structure from the Materials Project or the Crystallography Open Database and relaxing it with the learned potential PET-OMat"}, "values": {"sites": {"Sc": {"Vzz_1e21_V_per_m2": -0.63, "asymmetry": 0.02, "isotope": "45Sc", "quadrupole_coupling_size_MHz": 3.36, "highest_NQR_line_MHz": 0.72}, "Mo": {"Vzz_1e21_V_per_m2": -5.62, "asymmetry": 0.0, "isotope": "95Mo", "quadrupole_coupling_size_MHz": 2.99, "highest_NQR_line_MHz": 0.896}, "B1": {"Vzz_1e21_V_per_m2": 0.03}, "B2": {"Vzz_1e21_V_per_m2": 0.22, "asymmetry": 0.95, "Vzz_axis": "along c", "isotope": "11B", "quadrupole_coupling_size_MHz": 0.215, "highest_NQR_line_MHz": 0.123}}}, "ground_state": {"method": "r²SCAN", "program": "dft", "energy_above_hull_meV_per_atom": 53, "magnetic_order": "none"}, "notes_on_the_results": {"notes": ["By Löwdin's projections, B1's p orbital along the axis of Vzz holds 0.83 electrons, and the two across it 0.91 each on average; B2's p orbital along the axis of Vzz holds 0.93 electrons, and the two across it 0.87 each on average. These counts move charge from anions to cations, so they compare only between sites with like neighbours, and to about 0.03 electron. In our tests an imbalance of under 0.2 electron followed the gradient poorly.", "At Sc and Mo, a coarser mesh of k-points may change the gradient by up to a quarter, or by 0.04 × 10²¹ V/m² where it is small.", "At B1 the asymmetry comes out as 0.97, and 11B's coupling and highest NQR line as 0.033 and 0.019 MHz. Only Vzz is given as a value, and it shows only that the gradient is near zero, since in a metal so small a one may be mostly the k-mesh's noise.", "Where the asymmetry is near 1, Vzz's sign and axis say little."]}, "run_times": {"this_property": ["r²SCAN single point with electric field gradients, 2 runs (4 atoms): 11 s (8,748 k-points) and 24 s (22,308 k-points) on 16 vCPUs (AMD EPYC).", "r²SCAN single point (4 atoms, 4,500 k-points): 29 s on 4 vCPUs (AMD EPYC).", "Together these used 11 vCPU-minutes."]}}